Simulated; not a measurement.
{"formula": "LiN3", "space_group": "C2/m", "property": "the elastic constants, and the bulk, shear and Young's moduli", "method": {"name": "small strains, starting from the crystal as relaxed in optB88-vdW", "program": "VASP 6.6.1", "run_in": "optB88-vdW", "as_run": ["VASP strained the relaxed crystal, in optB88-vdW."], "by_quantity": ["bulk modulus: optB88-vdW, Hill's mean"], "in_general": "The cell is strained slightly along each independent direction, its atoms are relaxed, and the elastic constants are read from the stresses, in the ground state's own method and magnetic order. The moduli are Hill's means for a dense polycrystal at 0 K. They say how a perfect crystal gives at first, and nothing of when it yields or breaks. Our DFT code, VASP or ABINIT gives the forces and stresses, and our own scripts fit the constants to them. Outside our DFT code they also relax the atoms, and they correct VASP's stress for its cutoff."}, "notes": ["VASP strained the relaxed crystal, in optB88-vdW."], "caution": "Some of these results are doubtful; see the notes after them.", "values": {"bulk_modulus_in_GPa": 39, "shear_modulus_in_GPa": 14, "Young's_modulus_in_GPa": 37}, "structure": {"cell": {"a": 5.542, "b": 3.286, "c": 4.878, "beta": 105.08}, "sites": [["Li", "2a", 0, 0, 0], ["N", "2d", 0, 0.5, 0.5], ["N", "4i", 0.3861, 0, 0.259]], "relaxed_in": "optB88-vdW", "starting_structure": "a calculated one from the Materials Project"}, "notes_on_the_results": {"notes": ["Elastic constants in GPa (atoms relaxed under strains of about 1%, x along a and y in the plane of a and b): C₁₁ = 71.5, C₁₂ = 21.1, C₁₃ = 15.0, C₂₂ = 59.7, C₂₃ = 21.7, C₃₃ = 148, C₄₄ = 1.8, C₅₅ = 22.7, C₆₆ = 21.7, C₁₅ = 9.7, C₂₅ = 2.3, C₃₅ = 28.2, C₄₆ = −4.3.", "A polycrystal, by Hill's mean: bulk modulus 39.2 GPa, shear modulus 14.0 GPa, Young's modulus 37.5 GPa, Poisson's ratio 0.34. The crystal is so anisotropic that the mean is only a rough guide, since Reuss's and Voigt's bounds put the shear modulus between 3.9 and 24.0 GPa. The stiffness against a strain in the proportions ε₄ = 1, ε₆ = 0.2 is so near zero that a small error could make the crystal unstable."], "on_the_method": {"caveats": ["The stiffness against a strain in the proportions ε₄ = 1, ε₆ = 0.2 is so near zero that a small error could make the crystal unstable."]}}, "run_times": {"this_calculation": ["The learned potential PET-OMat, finite-difference Hessian to precondition DFT's relaxation, 9 runs (4 atoms): 11 to 13 s each on 4 vCPUs (Intel Xeon), summing to 1.8 min.", "VASP, optB88-vdW relaxation in a fixed cell for the elastic constants, 9 runs (4 atoms, 405 k-points): from 36 s (2 steps) to 2.8 min (5 steps) on 16 vCPUs, summing to 13 min.", "Together these used 3.5 vCPU-hours."]}}